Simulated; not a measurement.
{"formula": "Sr2Mn2P2N", "space_group": "C2/m", "property": "orbital make-up of the electronic states", "method": {"name": "r²SCAN, with Löwdin's projections of the states", "program": "our DFT code", "known_error": "In our tests on 61 crystals, our DFT code and VASP agreed within 0.05 eV on a centre and 1 point on a share nine times in ten, but another choice of orbitals often changes a share by 10 to 60% of itself, and typically moves a centre by 0.1 eV, or by 0.3 for an early metal's d and 0.7 for a metal's p."}, "notes": ["Our DFT code projects the states on free atoms' orbitals, made orthogonal by Löwdin's method, and our own script averages over energy, so counts and shares are approximate.", "A shell's centre is the mean energy of the middle 80% of its filled states, over all its element's atoms, and its marks are the means around their 10% and 90% points. Its count includes its share of the bonds, so a formally empty shell has one too.", "What a shell has below the lowest energy that is counted, as in the 2s bands of N, O and F, is left out, so its count can be short.", "Energies are from the Fermi level, and states are counted down to −12 eV. A shell may have gaps between its marks, so its centre is a mean and needn't be a level. Weight in a distant band can pull a mark far out, and the centre too.", "Densities of states are of both spins, and are converged to about 5%, except beside narrow peaks and in dips. Those at the Fermi level are averaged over about 0.1 eV, so beside a steep edge they take in its tail.", "The rest of the states lies in shells that aren't named, such as most elements' outer s, or in no orbital, as between the atoms. Most metals' empty p shells aren't projected on, so their neighbours' counts and shares take in part of that weight.", "The empty d shell of Sr is projected on for the shares, and not for the counts.", "The d shell of Sr is wide enough to take in part of the neighbours' states, so its weight at the Fermi level can be too high.", "The remaining notes are on the crystal's structure and ground state.", "r²SCAN can give a metal moments that are too large, or that the real one lacks, and can choose the wrong order."], "values": {"filled_shells": {"Mn 3d": {"electrons_per_atom": 5.6, "centre_eV": -2.74, "lower_mark_eV": -4.5, "upper_mark_eV": -0.7}, "P 3p": {"electrons_per_atom": 4.4, "centre_eV": -2.9, "lower_mark_eV": -4.5, "upper_mark_eV": -0.9}, "N 2p": {"electrons_per_atom": 4.5, "centre_eV": -3.24, "lower_mark_eV": -4.9, "upper_mark_eV": -1.0}}, "states_at_the_fermi_level_per_eV_per_atom": 0.21, "mean_states_per_eV_per_atom_in_ranges_from_the_fermi_level": {"−1.5 to 0 eV": 0.52, "−0.3 to 0 eV": 0.29, "0 to 0.3 eV": 0.24, "0 to 1.5 eV": 0.26}, "shares_at_the_fermi_level_percent": {"Mn 3d": 44, "P 3p": 33, "Sr 4d": 9, "N 2p": 8, "the rest": 6}, "states_at_the_fermi_level_per_eV_per_atom_of_its_element": {"Sr 4d": 0.065, "Mn 3d": 0.32, "P 3p": 0.24, "N 2p": 0.12}}, "structure": {"cell": {"a": 11.434, "b": 3.862, "c": 7.154, "beta": 122.39}, "sites": [["Sr", "4i", 0.4446, 0, 0.6989], ["Mn", "4i", 0.1843, 0, 0.0707], ["P", "4i", 0.1864, 0, 0.7317], ["N", "2a", 0, 0, 0]], "relaxed_in": "r²SCAN", "starting_structure": "a calculated one from the Alexandria database"}, "ground_state": {"method": "r²SCAN", "program": "our DFT code", "energy_above_hull_meV_per_atom": 0, "magnetic_order": "antiferromagnetic"}, "notes_on_the_results": {"notes": ["Within 1.5 eV of the Fermi level the density of states, per eV and atom and averaged over about 0.1 eV, is highest (0.86) at −0.70 eV. It stays above half of that from −1.18 to −0.28 eV. Unaveraged, it is under 0.002, as in a gap or a very light band, from about +0.60 to +1.10 eV."]}, "run_times": {"this_property": ["Our DFT code, r²SCAN single point with density of states, 2 runs (14 atoms, 10×10×10 k-mesh, 18×18×18 k-mesh for the density of states, spin-polarised): 5.8 to 7.4 min each on 16 vCPUs (AMD EPYC).", "Of these, the runs added for the analysis of the shells (methods run: r²SCAN) used 94 vCPU-minutes.", "Of these, the runs added for the analysis of the Fermi level (methods run: r²SCAN) used 2.0 vCPU-hours.", "A calculation may also rest on runs that weren't added for it."]}}